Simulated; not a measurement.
{"formula": "Na3TiCl6", "space_group": "P2_1/c", "property": "magnetic ordering temperature, exchange couplings and magnons", "method": {"name": "r²SCAN+U (U = 1.4 eV on Ti) fit to collinear orders' energies, with a classical Monte Carlo", "program": "The DFT code and UppASD 6.0.2", "known_error": "On oxides and fluorides with a U it was mostly too low, and came within a quarter of the measured ordering temperature for 7 of 9 in our first test but only 1 of 11 in a second, where it gave 0.1 to 2 times the measured one, and it was far too high for a ferromagnetic iodide."}, "notes": ["These values belong to the calculated collinear order, which may well not be the real one, and another order would have others.", "The couplings are from the energies of collinear orders, with the relaxed crystal held. 13 runs were made, in cells of up to 40 atoms. The k-meshes have 12 to 24 points.", "The model leaves out anisotropy, which can hold a collinear order against a small gain.", "The Curie–Weiss temperature is much rougher than an ordering temperature, and can have the wrong sign where couplings compete.", "A coupling's neighbours are the number of such pairs that an atom of its first site has, on average.", "With the same couplings, quantum spins S would have mean-field and Curie–Weiss temperatures (S + 1)/S times as large as these classical ones.", "With a U the couplings and magnons may still be too strong. Classical spins order too low, which can hide that in the temperature.", "The remaining notes are on the crystal's structure and ground state.", "In our tests on five chlorides and bromides, the gap in r²SCAN with a U was up to 1.5 eV too narrow.", "r²SCAN+U can choose the wrong magnetic order, or give one to a crystal that really has none.", "A U can give moments to a compound with one d electron that really has none, as it does the metal SrVO₃, and VO₂, whose ions really pair."], "caution": "Some of these results are doubtful; see the notes after them.", "values": {"curie_temperature_K": null, "mean_field_temperature_K": null, "curie_weiss_temperature_K": 0.77, "model_keeps_the_order": false, "magnon_bandwidth_meV": null, "mean_spins_with_what_they_induce_μB": {"Ti": 1.0}, "chief_couplings": [{"pair": "Ti–Ti", "distance_Å": 6.64, "neighbours": 2, "J_meV": -0.08}, {"pair": "Ti–Ti", "distance_Å": 6.87, "neighbours": 4, "J_meV": 0.03}, {"pair": "Ti–Ti", "distance_Å": 6.91, "neighbours": 4, "J_meV": 0.06}, {"pair": "Ti–Ti", "distance_Å": 7.08, "neighbours": 2, "J_meV": 0.02}]}, "structure": {"cell": {"a": 6.637, "b": 7.084, "c": 11.769, "beta": 123.78}, "sites": [["Na", "2a", 0, 0, 0], ["Na", "4e", 0.2099, 0.0857, 0.7445], ["Ti", "2d", 0.5, 0, 0.5], ["Cl", "4e", 0.1343, 0.1775, 0.4356], ["Cl", "4e", 0.2665, 0.7074, 0.4295], ["Cl", "4e", 0.4057, 0.0509, 0.2696]], "relaxed_in": "r²SCAN+U (U = 1.4 eV on Ti)", "starting_structure": "a calculated one from the Materials Project"}, "ground_state": {"method": "r²SCAN+U", "program": "dft", "energy_above_hull_meV_per_atom": 2, "magnetic_order": "ferromagnetic", "kind_of_order_is_decided_in_this_method": false}, "notes_on_the_results": {"notes": ["They are fitted to E = −Σ J e·e over pairs of unit vectors, so a positive J favours parallel spins. There are 4 couplings, out to 7.1 Å, which take in those of longer bonds. The fit misses the energies by 0.00 meV per spin, where those energies span 0.40 meV per spin. One of the orders lies 0.06 meV per spin below the calculated order.", "All of one atom's couplings add up to: Ti +0.20 meV.", "Cooled in UppASD, the model ends in a spiral with a period of about 15 Å, 0.06 meV per spin below this order. That gain is 37.8% of the cooled state's energy. In that state the Ti–Ti pairs at 6.64 Å that are parallel in this order have a mean cosine of −0.81, and the Ti–Ti pairs at 6.87 Å that are parallel in this order have a mean cosine of −0.55.", "In a classical Monte Carlo (UppASD) the cooled state orders at 0.66 K, against 1.2 K in mean field. Since that state isn't the collinear order that was calculated, neither of its temperatures is given as a value.", "The remaining notes are on the crystal's structure and ground state.", "The magnetic order is undecided, since the lowest states are too close to rank with confidence.", "The gap depends on the order: in r²SCAN+U and on the same k-points, another state, with opposed spins and no net moment, has a gap that is 0.12 eV wider."]}, "run_times": {"this_property": ["r²SCAN+U single point, 12 runs (spin-polarised): from 15 s (20 atoms, 24 k-points) to 29 s (40 atoms, 12 k-points) on 16 vCPUs (AMD EPYC), summing to 4.2 min.", "r²SCAN+U single point (20 atoms, 24 k-points, spin-polarised): 45 s on 4 vCPUs (AMD EPYC).", "UppASD, classical Heisenberg Monte Carlo temperature scan with the model's ground state (2 spins and 12 couplings per cell, supercells of some thousands of spins): 24 s on 16 vCPUs (Intel Xeon).", "Together these used 77 vCPU-minutes."]}}